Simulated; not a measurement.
{"reaction": "InMe2(StBu) → InMe2(SH) + Me2C=CH2", "what": "Loss of an alkene from StBu in (tert-butanethiolato)dimethylindium, in the gas", "ligands": {"Me": "methyl", "StBu": "tert-butanethiolato", "SH": "sulfanyl"}, "about": "Each species is calculated as one uncharged molecule in vacuum, in its lowest form found, whatever its form in a real solid, liquid or vapour. Molecules are chosen to fill series, and some have never been made.", "series": ["Loss of an alkene from StBu in MMe2(StBu), in the gas", "Loss of an alkene from X in InMe2X, in the gas"], "method": {"program": "The DFT code, in Gaussian basis sets, with all electrons and scalar relativity (X2C).", "structures": "Shapes, conformers and spins were searched with the learned potential OrbMol-v2. The lowest few of each spin were then relaxed in PBE0-D3(BJ), which also gave the harmonic vibrations. That used x2c-TZVPPall on C and H, and the energies' basis on other atoms.", "energies": "Single points on those structures, each with a search for lower electronic states, in x2c-TZVPPall (quadruple zeta from K on) with added diffuse functions, and with no counterpoise correction. Open shells are unrestricted, and so is a singlet where that lowers it. Each species has the spin that is lowest in ωB97M-V, which is the main method. ωB97M(2) is a double hybrid.", "CCSD(T)": "On restricted Hartree–Fock orbitals, in x2c-TZVPPall, plus MP2's change on going to x2c-QZVPPall with added diffuse functions. Hf to Hg instead have cc-pwCVTZ-PP and cc-pwCVQZ-PP, with core potentials. The valence is correlated, with any shells just under it, and the rest is frozen. It isn't extrapolated to a complete basis.", "thermal_terms": "An ideal gas at 1 bar, of rigid rotors with PBE0-D3(BJ)'s unscaled harmonic vibrations. The entropy of modes under about 100 cm⁻¹ is damped by Grimme's formula. Only one conformer counts, so entropies and free energies of floppy molecules are rough. All the methods share these terms, and the spin–orbit shift.", "charges_and_bond_orders": "Intrinsic charges and spin populations come from the DFT code's own form of intrinsic atomic orbitals, and bond orders are Wiberg–Mayer indices in similar orbitals.", "spin_orbit_coupling": "Its shift is that of self-consistent two-component PBE0, in a triple-zeta basis with spin–orbit core potentials on heavy atoms. A light degenerate radical has its first-order lowering instead, and a free F, Cl or Br atom has its hydride's shift plus that lowering (an atom's from the DFT code's built-in PBE atom)."}, "check_against_measurements": "This kind of step is unchecked, as the check had no such case. On 16 measured enthalpies of reductive elimination (of H2, CH4, SiH4 or a halogen, mostly from groups 13 and 14), ωB97M-V is off by a mean of 11 kJ/mol (3.7%), and passes the marks that were set beforehand.", "check_of_the_search": "Of 139 random reactions that were searched again, with 2.5 times the effort and other random starts, 0 of 263 species and 2 of 32 saddles came out over 4 kJ/mol lower. The largest fall in a barrier was 41 kJ/mol (13%). The reaction enthalpies moved by a mean of 0.1 kJ/mol (0.04%). That leaves out 1 whose repeat hadn't ended.", "products_less_reactants": {"enthalpy_at_298_K_kJ_per_mol": {"ωB97M-V": 64.8, "PBE0-D3(BJ)": 72.2, "r²SCAN-D4": 64.2, "ωB97M(2)": 69.2, "CCSD(T)": 67.6}, "agreement": "The 5 values agree on its sign. They span 8 kJ/mol, or 12% of ωB97M-V's.", "its_parts_kJ_per_mol": {"ωB97M-V electronic energy": 79.6, "spin–orbit shift": 0.0, "PBE0-D3(BJ) zero-point energy": -17.2, "heating to 298 K": 2.4}, "PBE0-D3(BJ)_entropy_at_298_K_J_per_mol_K": 194, "ωB97M-V_Gibbs_energy_at_1_bar_kJ_per_mol": {"298 K": 7, "500 K": -34, "700 K": -75}, "D3(BJ)_dispersion's_part_of_PBE0's_value_kJ_per_mol": 19.1}, "barrier": {"path": "One step, in the reactant's spin, in which a hydrogen moves from the alkyl group's second carbon to the ligand's donor atom, whose bond to that group breaks. No other mechanism was searched, and one may be faster.", "search": "It's the lowest found in 24 tries with the learned potential OrbMol-v2, refined in PBE0-D3(BJ). It was followed downhill to both sides in PBE0-D3(BJ) too.", "check_against_measurements": "This kind of step is unchecked, as the check had no such case. A check on 9 measured activation energies (of β-hydride elimination from alkyls of B, Al and Ga, and of the decay of SiH4, Si2H6 and GeH4) missed its marks, as only 5 gave a saddle in PBE0. With ωB97M-V added for such saddles, 9 of the same cases give one, and ωB97M-V is off by a mean of 10 kJ/mol (6.3%), and most on Si2H6, whose saddle lies under its products. Its changes between like molecules are 83% off, and too few are clear for a verdict.", "from_the_separate_reactants_to_the_saddle_without_tunnelling": {"enthalpy_at_298_K_kJ_per_mol": {"ωB97M-V": 249.0, "PBE0-D3(BJ)": 228.3, "r²SCAN-D4": 205.2, "ωB97M(2)": 252.3, "CCSD(T)": 248.5}, "agreement": "The 5 values agree on its sign. They span 47 kJ/mol, or 19% of ωB97M-V's.", "its_parts_kJ_per_mol": {"ωB97M-V electronic energy": 266.6, "spin–orbit shift": 0.0, "PBE0-D3(BJ) zero-point energy": -20.3, "heating to 298 K": 2.7}, "PBE0-D3(BJ)_entropy_at_298_K_J_per_mol_K": 42, "ωB97M-V_Gibbs_energy_at_1_bar_kJ_per_mol": {"298 K": 237, "500 K": 230, "700 K": 223}, "D3(BJ)_dispersion's_part_of_PBE0's_value_kJ_per_mol": 7.9}, "saddle_in_PBE0-D3(BJ)": {"imaginary_wavenumber_cm⁻¹": 674, "breaking": [{"bond": "C–H", "length_Å": 1.211, "order": 0.6}, {"bond": "S–C", "length_Å": 2.825, "order": 0.35}], "forming": [{"bond": "S–H", "length_Å": 1.879, "order": 0.28}], "moving_hydrogen's_intrinsic_charge_e": 0.23, "centre's_intrinsic_charge_e": 0.83, "atoms_Å": "In 0.000 0.000 0.000; C 0.157 -1.465 1.585; H 0.762 -2.308 1.246; H -0.830 -1.843 1.853; H 0.626 -1.025 2.464; C -1.112 -0.366 -1.823; H -2.015 -0.942 -1.620; H -0.491 -0.937 -2.516; H -1.383 0.577 -2.297; C 3.464 3.133 -2.017; C 3.099 3.841 -0.774; C 2.244 5.043 -0.855; C 3.690 3.470 0.457; S 1.148 2.052 0.214; H 4.317 3.663 -2.467; H 3.779 2.111 -1.814; H 2.652 3.132 -2.741; H 1.494 4.962 -1.639; H 2.893 5.898 -1.097; H 1.762 5.255 0.098; H 4.590 2.861 0.395; H 2.824 2.688 0.780; H 3.701 4.226 1.237"}}, "rates": {"method": "Transition-state theory for this one path, with no tunnelling or recrossing. It's capped where the step or its reverse would outrun the collisions of hard spheres 5 Å across. It's the forward rate alone, in the high-pressure limit, so a small molecule at a reactor's pressure can be far slower, and a surface far faster. The rates aren't checked against measurements, and an error of 10 kJ/mol changes one 8-fold at 300 °C. The methods share their entropies, whose error can be tenfold too, and isn't in the spread.", "200 °C": {"log10_of_the_rate_per_s": {"ωB97M-V": -12.5, "PBE0-D3(BJ)": -10.2, "r²SCAN-D4": -7.6, "ωB97M(2)": -12.8, "CCSD(T)": -12.4}, "spread_across_methods_in_powers_of_ten": 5.2, "in_ωB97M-V": {"set_by": "the saddle", "ΔH_kJ_per_mol": 249, "log10_of_the_prefactor_of_exp(−ΔH/RT)_per_s": 15.1}}, "300 °C": {"log10_of_the_rate_per_s": {"ωB97M-V": -7.6, "PBE0-D3(BJ)": -5.7, "r²SCAN-D4": -3.6, "ωB97M(2)": -7.9, "CCSD(T)": -7.6}, "spread_across_methods_in_powers_of_ten": 4.3, "in_ωB97M-V": {"set_by": "the saddle", "ΔH_kJ_per_mol": 249, "log10_of_the_prefactor_of_exp(−ΔH/RT)_per_s": 15.1}}, "400 °C": {"log10_of_the_rate_per_s": {"ωB97M-V": -4.2, "PBE0-D3(BJ)": -2.6, "r²SCAN-D4": -0.8, "ωB97M(2)": -4.5, "CCSD(T)": -4.2}, "spread_across_methods_in_powers_of_ten": 3.7, "in_ωB97M-V": {"set_by": "the saddle", "ΔH_kJ_per_mol": 249, "log10_of_the_prefactor_of_exp(−ΔH/RT)_per_s": 15.1}}}, "species": [{"species": "InMe2(StBu)", "name": "(tert-butanethiolato)dimethylindium", "formula": "C6H15InS", "spin": "singlet", "starts_relaxed": {"by the learned potential": 32, "by DFT, until clearly higher": 1}, "in_PBE0-D3(BJ)": {"bonds_to_the_centre": [{"ligand": "Me", "count": 2, "distances_Å": {"In–C": 2.151}, "bond_order": 0.87, "relaxed_force_constant_N_per_m": 193, "ligand's_intrinsic_charge_e": -0.3}, {"ligand": "StBu", "count": 1, "distances_Å": {"In–S": 2.398}, "bond_order": 1.04, "relaxed_force_constant_N_per_m": 166, "ligand's_intrinsic_charge_e": -0.25}], "angles_degrees": {"C–In–C": [126], "C–In–S": [111, 122]}, "centre's_charge_e": {"intrinsic": 0.86, "Bader": 1.23}, "dipole_moment_D": 1.96, "highest_filled_level_eV": -6.52, "orbital_gap_eV": 5.65, "zero_point_energy_kJ_per_mol": 510.3, "entropy_at_298_K_J_per_mol_K": 486, "strongest_harmonic_infrared_bands_[cm⁻¹,km/mol]": [[745, 92], [1186, 49], [3042, 58], [3117, 48], [3139, 60]], "atoms_Å": "In 0.000 0.000 0.000; C -1.311 -0.927 1.431; H -2.148 -1.405 0.921; H -1.696 -0.185 2.129; H -0.773 -1.695 1.990; C 1.037 -0.984 -1.613; H 0.498 -1.882 -1.913; H 2.031 -1.278 -1.270; H 1.153 -0.329 -2.475; C 0.739 2.972 -2.223; C 1.383 3.043 -0.847; C 1.592 4.500 -0.450; C 2.717 2.312 -0.837; S 0.243 2.346 0.431; H 1.391 3.441 -2.968; H 0.571 1.938 -2.529; H -0.221 3.488 -2.230; H 0.645 5.041 -0.432; H 2.254 4.988 -1.172; H 2.046 4.575 0.539; H 3.409 2.786 -1.540; H 2.601 1.270 -1.138; H 3.165 2.336 0.157"}}, {"species": "InMe2(SH)", "name": "dimethyl(sulfanyl)indium", "formula": "C2H7InS", "spin": "singlet", "starts_relaxed": {"by the learned potential": 24, "by DFT, until clearly higher": 1}, "in_PBE0-D3(BJ)": {"bonds_to_the_centre": [{"ligand": "Me", "count": 2, "distances_Å": {"In–C": 2.147}, "bond_order": 0.86, "relaxed_force_constant_N_per_m": 194, "ligand's_intrinsic_charge_e": -0.3}, {"ligand": "SH", "count": 1, "distances_Å": {"In–S": 2.414}, "bond_order": 1.0, "relaxed_force_constant_N_per_m": 163, "ligand's_intrinsic_charge_e": -0.31}], "angles_degrees": {"C–In–C": [133], "C–In–S": [113, 115]}, "centre's_charge_e": {"intrinsic": 0.91, "Bader": 1.24}, "dipole_moment_D": 2.54, "highest_filled_level_eV": -7.05, "orbital_gap_eV": 6.05, "zero_point_energy_kJ_per_mol": 209.8, "entropy_at_298_K_J_per_mol_K": 390, "strongest_harmonic_infrared_bands_[cm⁻¹,km/mol]": [[332, 38], [529, 37], [718, 43], [745, 79], [3060, 20]], "atoms_Å": "In 0.000 0.000 0.000; C 0.378 -0.657 -2.009; H -0.342 -1.409 -2.326; H 1.382 -1.080 -2.065; H 0.330 0.197 -2.685; C -1.335 -0.700 1.527; H -1.970 0.122 1.859; H -1.961 -1.516 1.168; H -0.752 -1.046 2.381; S 1.325 1.886 0.716; H 1.977 2.001 -0.452"}}, {"species": "Me2C=CH2", "name": "isobutene", "formula": "C4H8", "smiles": "C=C(C)C", "spin": "singlet"}], "run_times": ["search over shapes, conformers and spins, with the learned potential OrbMol-v2, 3 runs (11 to 23 atoms): 18 to 152 s each on 4 vCPUs (AMD EPYC, Intel Xeon).", "PBE0-D3(BJ) relaxations and vibrations, in the DFT code (23 atoms): 266 s on 8 vCPUs (AMD EPYC).", "single points in four functionals, with PBE0's charges and bond orders, in the DFT code, 2 runs (23 atoms): 149 to 395 s each on 8 vCPUs (AMD EPYC).", "PBE0-D3(BJ) relaxations and vibrations, in the DFT code, 2 runs (11 to 12 atoms): 16 to 169 s each on 4 vCPUs (AMD EPYC).", "single points in four functionals, with PBE0's charges and bond orders, in the DFT code, 2 runs (11 to 12 atoms): 53 to 99 s each on 4 vCPUs (AMD EPYC).", "PBE0 single points without and with spin–orbit coupling, in the DFT code, 2 runs (23 atoms): 26 to 32 s each on 8 vCPUs (AMD EPYC).", "CCSD(T) in a triple-zeta basis, and MP2 in a quadruple-zeta one, in the DFT code, 2 runs (23 atoms): 399 to 674 s each on 32 vCPUs (AMD EPYC, Intel Xeon).", "PBE0 single points without and with spin–orbit coupling, in the DFT code, 2 runs (11 to 12 atoms): 4 to 8 s each on 4 vCPUs (AMD EPYC).", "CCSD(T) in a triple-zeta basis, and MP2 in a quadruple-zeta one, in the DFT code (11 atoms): 37 s on 16 vCPUs (AMD EPYC).", "CCSD(T) in a triple-zeta basis, and MP2 in a quadruple-zeta one, in the DFT code (12 atoms): 16 s on 8 vCPUs (AMD EPYC).", "search for the saddle point, with the learned potential OrbMol-v2 (23 atoms): 462 s on 4 vCPUs (AMD EPYC).", "PBE0-D3(BJ) saddle search and vibrations, in the DFT code (23 atoms): 883 s on 8 vCPUs (AMD EPYC)."]}